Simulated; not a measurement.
{"material": "AlN with Mg on 25% of the cation sites and Hf on 25% of the cation sites, with the dopants in quasi-random arrangement 2, stress-free", "series": ["AlN with 12 Mg on cation sites and 12 Hf on cation sites, in a cell of 48 formula units, stress-free: the dopants' arrangement changes", "AlN with n Mg on cation sites and n Hf on cation sites, in a cell of 48 formula units, with the dopants in quasi-random arrangement 2, stress-free: the number n changes"], "method": "Plane-wave PAW DFT in our DFT code, with static nuclei, in a neutral periodic cell of 48 formula units, Al24Mg12Hf12N48. Structures were searched with the learned potential PET-MAD, which also proposed the steps, and relaxed on r²SCAN+rVV10's forces at the k-point (¼, ¼, ¼). Values in r²SCAN, PBEsol and LDA are each relaxed again in that functional, on its own lattice, and HSE06's are single points on the r²SCAN+rVV10 structures. Energies, gaps and charges are taken on four k-points that include Γ, after a search for lower electronic states, which also tries spin in the main method, and in the others if the gap is narrow. A gap is between the last filled and the first empty level there, a defect's included. The smooth cutoff is centred at 570 eV, or 510 eV in HSE06. The cell's size and c/a are free, and it keeps its hexagonal or cubic shape. The cations are in one fixed quasi-random arrangement. Coordinations are Hoppe's effective ones, with their weighted bond lengths. The layered structure is the wurtzite's own cell, relaxed with each column's mean buckling held at zero, so it needn't be a minimum. Rock salt and zinc blende have a quasi-random arrangement of their own. Two cells' levels are lined up by the mean electrostatic potential at their N atoms. There is no vibrational, surface or interface energy.", "known_errors": ["The checks against measurements give mean differences, for r²SCAN+rVV10 unless another method is named. Our marks were set beforehand. A value's is in brackets, and changes between compositions or stresses have to be within 50% of their size, with 80% going the right way.", "The lattice constant a, against AlScN and GaScN films: 0.8% off on 13 values (mark 1%); the changes are 31% off; 9 of 9 go the right way. This met our marks.", "The ratio c/a, against AlScN, AlBN, GaScN and ZnMgO films: 0.9% off on 20 values (mark 1.5%); the changes are 33% off; 12 of 12 go the right way. This met our marks.", "The HSE06 gap, against AlScN, AlBN, AlYN and ZnMgO films: 12% off on 13 values (mark 10%); the changes are 39% off; 7 of 8 go the right way. This missed our marks.", "The dopant's share past which rock salt is lower than wurtzite, against where it first appears in films: 33% off on 4 values (mark 25%). This missed our marks. It's 49% against 35 to 40% in AlScN, 37% against 58% in ZnMgO, and 19% against 30% in AlCrN.", "Other dopants weren't checked, nor the effects of vacancies or strain.", "VASP's r²SCAN+rVV10 differs by 1% on 7 energies (of 339 meV per formula unit on average).", "In undoped crystals, on 33 energies (of 350 meV per formula unit on average), the differences from the RPA are 3% for r²SCAN+rVV10, 5% for r²SCAN, 9% for PBEsol, 6% for LDA and 4% for HSE06.", "A doped cell's stress-free phases are searched twice, the second time harder. So a lower form may remain.", "Another quasi-random arrangement of the dopants changed 36 energies between phases by 5% on average, and 27 meV per formula unit at most."], "energy_over_the_wurtzite_phase_meV_per_formula_unit": {"layered hexagonal (held flat)": {"r²SCAN+rVV10": 27.4, "r²SCAN": 36.8, "PBEsol": 5.3, "LDA": -1.7, "HSE06": 28.4, "methods_agree_on_the_sign": "too close to tell"}, "rock salt": {"r²SCAN+rVV10": 11.2, "r²SCAN": 56.7, "PBEsol": -43.3, "LDA": -62.5, "HSE06": 23.7, "methods_agree_on_the_sign": "no"}, "zinc blende": {"r²SCAN+rVV10": 88.8, "r²SCAN": 86.2, "PBEsol": 83.8, "LDA": 88.6, "HSE06": 94.3, "methods_agree_on_the_sign": "yes"}}, "lowest_of_these": {"r²SCAN+rVV10": "wurtzite", "r²SCAN": "wurtzite", "PBEsol": "rock salt", "LDA": "rock salt", "HSE06": "wurtzite"}, "changes": {"from": "AlN with Mg on 25% of the cation sites and Hf on 25% of the cation sites, stress-free", "the wurtzite phase's own energy, in meV per formula unit": {"r²SCAN+rVV10": 6.6, "r²SCAN": 7.2, "PBEsol": 5.1, "LDA": 4.6, "HSE06": 7.5, "methods_agree_on_the_sign": "yes"}, "the layered hexagonal (held flat) phase's energy over the wurtzite phase's, in meV per formula unit": {"r²SCAN+rVV10": -1.8, "r²SCAN": -2.3, "PBEsol": -0.1, "LDA": 0.8, "HSE06": -2.5, "methods_agree_on_the_sign": "too close to tell"}, "the rock salt phase's energy over the wurtzite phase's, in meV per formula unit": {"r²SCAN+rVV10": -0.9, "r²SCAN": -1.3, "PBEsol": 0.0, "LDA": 0.3, "HSE06": -2.0, "methods_agree_on_the_sign": "too close to tell"}, "the zinc blende phase's energy over the wurtzite phase's, in meV per formula unit": {"r²SCAN+rVV10": -4.7, "r²SCAN": -5.3, "PBEsol": -3.8, "LDA": -3.1, "HSE06": -5.3, "methods_agree_on_the_sign": "yes"}, "the wurtzite phase's gap, in eV": {"r²SCAN+rVV10": -0.1, "r²SCAN": -0.09, "PBEsol": -0.09, "LDA": -0.12, "HSE06": -0.1, "methods_agree_on_the_sign": "yes"}, "the wurtzite phase's last filled and first empty levels, in eV": {"HSE06": [0.21, 0.11]}}, "phases": {"wurtzite": {"search": "PET-MAD relaxed 51 starts, of which 51 kept this phase, and r²SCAN+rVV10 refined 2.", "r²SCAN+rVV10": {"a_A": 3.328, "c_A": 4.96, "c_over_a": 1.49, "mean_u": 0.404, "least_and_most_buckling_of_a_column_A": [0.28, 0.63], "volume_per_cation_site_A3": 23.78, "by_element": {"Hf": {"coordination": 4.0, "bond_A": 2.051, "bader_charge_e": 2.32}, "Al": {"coordination": 3.9, "bond_A": 1.907, "bader_charge_e": 2.49}, "Mg": {"coordination": 3.9, "bond_A": 2.077, "bader_charge_e": 1.7}, "N": {"coordination": 3.8, "bond_A": 1.97, "bader_charge_e": -2.25}}}, "r²SCAN": {"a_A": 3.328, "c_A": 4.991}, "PBEsol": {"a_A": 3.342, "c_A": 4.924}, "LDA": {"a_A": 3.321, "c_A": 4.854}, "gap_eV": {"r²SCAN+rVV10": 2.24, "r²SCAN": 2.27, "PBEsol": 1.85, "LDA": 1.76, "HSE06": 2.98}}, "layered hexagonal (held flat)": {"r²SCAN+rVV10": {"a_A": 3.479, "c_A": 4.335, "c_over_a": 1.246, "mean_u": 0.5, "least_and_most_buckling_of_a_column_A": [0.0, 0.0], "volume_per_cation_site_A3": 22.72, "by_element": {"Hf": {"coordination": 4.8, "bond_A": 2.092, "bader_charge_e": 2.34}, "Al": {"coordination": 4.4, "bond_A": 1.969, "bader_charge_e": 2.51}, "Mg": {"coordination": 4.7, "bond_A": 2.124, "bader_charge_e": 1.71}, "N": {"coordination": 4.4, "bond_A": 2.031, "bader_charge_e": -2.27}}}, "r²SCAN": {"a_A": 3.485, "c_A": 4.342}, "PBEsol": {"a_A": 3.488, "c_A": 4.327}, "LDA": {"a_A": 3.46, "c_A": 4.285}, "gap_eV": {"r²SCAN+rVV10": 1.58, "r²SCAN": 1.62, "PBEsol": 1.23, "LDA": 1.14, "HSE06": 2.33}, "last_filled_and_first_empty_levels'_shifts_from_the_wurtzite_phase_eV": {"HSE06": [0.17, -0.48]}}, "rock salt": {"search": "PET-MAD relaxed 51 starts, of which 51 kept this phase, and r²SCAN+rVV10 refined 2.", "r²SCAN+rVV10": {"a_A": 4.271, "volume_per_cation_site_A3": 19.47, "by_element": {"Al": {"coordination": 5.7, "bond_A": 2.075, "bader_charge_e": 2.52}, "Mg": {"coordination": 5.8, "bond_A": 2.18, "bader_charge_e": 1.71}, "Hf": {"coordination": 5.8, "bond_A": 2.156, "bader_charge_e": 2.39}, "N": {"coordination": 5.7, "bond_A": 2.119, "bader_charge_e": -2.29}}}, "r²SCAN": {"a_A": 4.278}, "PBEsol": {"a_A": 4.273}, "LDA": {"a_A": 4.237}, "gap_eV": {"r²SCAN+rVV10": 1.93, "r²SCAN": 1.97, "PBEsol": 1.45, "LDA": 1.38, "HSE06": 2.62}, "last_filled_and_first_empty_levels'_shifts_from_the_wurtzite_phase_eV": {"HSE06": [-0.27, -0.64]}}, "zinc blende": {"search": "PET-MAD relaxed 51 starts, of which 51 kept this phase, and r²SCAN+rVV10 refined 2.", "r²SCAN+rVV10": {"a_A": 4.589, "volume_per_cation_site_A3": 24.16, "by_element": {"Al": {"coordination": 3.9, "bond_A": 1.91, "bader_charge_e": 2.48}, "Mg": {"coordination": 3.9, "bond_A": 2.082, "bader_charge_e": 1.69}, "Hf": {"coordination": 3.9, "bond_A": 2.039, "bader_charge_e": 2.28}, "N": {"coordination": 3.8, "bond_A": 1.971, "bader_charge_e": -2.23}}}, "r²SCAN": {"a_A": 4.597}, "PBEsol": {"a_A": 4.595}, "LDA": {"a_A": 4.556}, "gap_eV": {"r²SCAN+rVV10": 2.09, "r²SCAN": 2.13, "PBEsol": 1.72, "LDA": 1.71, "HSE06": 2.75}, "last_filled_and_first_empty_levels'_shifts_from_the_wurtzite_phase_eV": {"HSE06": [-0.21, -0.44]}}}, "r²SCAN+rVV10_structure_of_the_wurtzite_phase": {"cell_A": [[9.983, 0.0, 0.0], [0.0, 11.527, 0.0], [0.0, 0.0, 9.919]], "fractional_positions": {"Hf": "0.0025 0.0003 0.0004; 0.0016 0.4985 0.9722; 0.0119 0.6676 0.2336; 0.3367 0.9971 0.9820; 0.4973 0.2532 0.9827; 0.4895 0.4262 0.2499; 0.6640 0.1661 0.2573; 0.8397 0.4136 0.2494; 0.6696 0.1719 0.7346; 0.8359 0.7463 0.4811; 0.6652 0.6580 0.7461; 0.8381 0.9157 0.7348", "Al": "0.1600 0.2546 0.0089; 0.0122 0.1657 0.2582; 0.1668 0.4127 0.2602; 0.0105 0.0012 0.5035; 0.1718 0.2547 0.5048; 0.1729 0.4117 0.7501; 0.1734 0.7526 0.0034; 0.1746 0.9209 0.2593; 0.0062 0.4968 0.5182; 0.1754 0.7527 0.5028; 0.1731 0.9142 0.7433; 0.4864 0.2570 0.5121; 0.3186 0.1710 0.7456; 0.4874 0.4222 0.7529; 0.3330 0.6669 0.2577; 0.3208 0.5048 0.5069; 0.3270 0.6689 0.7556; 0.6658 0.9944 0.0063; 0.8422 0.2429 0.0002; 0.8451 0.2513 0.5064; 0.8333 0.4091 0.7529; 0.8269 0.7518 0.0160; 0.6569 0.6633 0.2601; 0.6652 0.4892 0.5071", "Mg": "0.0132 0.1716 0.7454; 0.0137 0.6740 0.7519; 0.3227 0.1637 0.2545; 0.3315 0.0051 0.5063; 0.3244 0.5077 0.9966; 0.4982 0.7473 0.9990; 0.4921 0.9070 0.2610; 0.4885 0.7429 0.4955; 0.4933 0.9119 0.7224; 0.6604 0.9982 0.4947; 0.6678 0.5012 0.9967; 0.8368 0.9246 0.2595", "N": "0.0150 0.0067 0.2037; 0.1540 0.2599 0.1988; 0.0045 0.1683 0.4513; 0.1599 0.4171 0.4528; 0.0139 0.9969 0.6993; 0.1759 0.2611 0.6915; 0.0033 0.1724 0.9554; 0.1658 0.4053 0.9399; 0.0114 0.4923 0.1873; 0.1809 0.7610 0.1966; 0.0120 0.6537 0.4468; 0.1559 0.9103 0.4462; 0.9991 0.4925 0.7159; 0.1796 0.7576 0.6899; 0.9985 0.6811 0.9815; 0.1612 0.9040 0.9377; 0.3214 0.9965 0.1879; 0.4987 0.2564 0.1903; 0.3330 0.1838 0.4585; 0.4941 0.4187 0.4586; 0.3191 0.0118 0.7250; 0.4850 0.2573 0.7127; 0.3166 0.1780 0.9451; 0.4958 0.4213 0.9442; 0.3135 0.5041 0.2079; 0.4980 0.7272 0.2112; 0.3137 0.6563 0.4446; 0.4951 0.9130 0.4680; 0.3270 0.5017 0.6990; 0.4920 0.7309 0.7081; 0.3153 0.6727 0.9414; 0.5135 0.9238 0.9486; 0.6667 0.0038 0.1973; 0.8443 0.2405 0.1972; 0.6652 0.1884 0.4675; 0.8411 0.4158 0.4569; 0.6722 0.0050 0.7013; 0.8418 0.2578 0.6929; 0.6819 0.1621 0.9506; 0.8331 0.3995 0.9494; 0.6710 0.5028 0.2072; 0.8245 0.7440 0.2174; 0.6692 0.6448 0.4545; 0.8474 0.9232 0.4704; 0.6646 0.4783 0.6992; 0.8375 0.7435 0.6868; 0.6861 0.6693 0.9476; 0.8270 0.9109 0.9546"}}, "run_times": ["one phase's search with PET-MAD, and its r²SCAN+rVV10 relaxations in our DFT code, 6 runs (96 atoms): 139 to 296 s each on 8 vCPUs (AMD EPYC 9755, Intel Xeon).", "one route's r²SCAN+rVV10 relaxations and elastic bands in our DFT code, with starts and steps from PET-MAD (96 atoms): 690 s on 8 vCPUs (AMD EPYC 9755).", "r²SCAN+rVV10 single points in our DFT code, with a search for lower electronic states and Bader charges (96 atoms): 912 s on 8 vCPUs (AMD EPYC 9755).", "the phases, bands and saddle relaxed again in r²SCAN, in our DFT code, with steps from PET-MAD (96 atoms): 746 s on 8 vCPUs (AMD EPYC 9755).", "r²SCAN single points in our DFT code, with a search for lower electronic states (96 atoms): 383 s on 8 vCPUs (AMD EPYC 9755).", "the phases, bands and saddle relaxed again in PBEsol, in our DFT code, with steps from PET-MAD (96 atoms): 710 s on 8 vCPUs (AMD EPYC 9755).", "PBEsol single points in our DFT code, with a search for lower electronic states (96 atoms): 73 s on 8 vCPUs (AMD EPYC 9755).", "the phases, bands and saddle relaxed again in LDA, in our DFT code, with steps from PET-MAD (96 atoms): 733 s on 8 vCPUs (Intel Xeon 6975P-C).", "LDA single points in our DFT code, with a search for lower electronic states (96 atoms): 69 s on 8 vCPUs (AMD EPYC 9755).", "HSE06 single points in our DFT code, with a search for lower electronic states (96 atoms): 45 s on one H100."]}